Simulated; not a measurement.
{"formula": "Ti3Fe2Cu", "space_group": "P4/mmm", "property": "orbital make-up of the electronic states", "method": {"name": "r²SCAN, with Löwdin's projections of the states", "program": "our DFT code", "known_error": "In our tests on 61 crystals, our DFT code and VASP agreed within 0.05 eV on a centre and 1 point on a share nine times in ten, but another choice of orbitals often changes a share by 10 to 60% of itself, and typically moves a centre by 0.1 eV, or by 0.3 for an early metal's d and 0.7 for a metal's p."}, "notes": ["Our DFT code projects the states on free atoms' orbitals, made orthogonal by Löwdin's method, and our own script averages over energy, so counts and shares are approximate.", "A shell's centre is the mean energy of the middle 80% of its filled states, over all its element's atoms, and its marks are the means around their 10% and 90% points. Its count includes its share of the bonds, so a formally empty shell has one too.", "Energies are from the Fermi level, and states are counted down to −12 eV, or −17 for Ti 3d. A shell may have gaps between its marks, so its centre is a mean and needn't be a level. Weight in a distant band can pull a mark far out, and the centre too.", "Densities of states are of both spins, and are converged to about 5%, except beside narrow peaks and in dips. Those at the Fermi level are averaged over about 0.1 eV, so beside a steep edge they take in its tail.", "The rest of the states lies in shells that aren't named, such as most elements' outer s, or in no orbital, as between the atoms. Most metals' empty p shells aren't projected on, so their neighbours' counts and shares take in part of that weight.", "The remaining notes are on the crystal's structure and ground state.", "r²SCAN puts the magnetic metals Cr, Fe and Co too low in energy beside many of their compounds, so one that has been made can seem unstable, most of all where that element is among its competing phases.", "r²SCAN can give a metal moments that are too large, or that the real one lacks, and can choose the wrong order."], "values": {"filled_shells": {"Ti 3d": {"electrons_per_atom": 2.9, "centre_eV": -1.97, "lower_mark_eV": -3.9, "upper_mark_eV": -0.4}, "Fe 3d": {"electrons_per_atom": 6.9, "centre_eV": -1.96, "lower_mark_eV": -3.3, "upper_mark_eV": -0.7}, "Cu 3d": {"electrons_per_atom": 9.6, "centre_eV": -3.5, "lower_mark_eV": -4.2, "upper_mark_eV": -2.4}}, "states_at_the_fermi_level_per_eV_per_atom": 0.77, "mean_states_per_eV_per_atom_in_ranges_from_the_fermi_level": {"−1.5 to 0 eV": 1.04, "−0.3 to 0 eV": 0.96, "0 to 0.3 eV": 0.59, "0 to 1.5 eV": 0.88}, "shares_at_the_fermi_level_percent": {"Ti 3d": 50, "Fe 3d": 22, "Cu 3d": 5, "the rest": 23}, "states_at_the_fermi_level_per_eV_per_atom_of_its_element": {"Ti 3d": 0.77, "Fe 3d": 0.5, "Cu 3d": 0.22}}, "structure": {"cell": {"a": 3.017, "c": 9.021}, "sites": [["Ti", "1a", 0, 0, 0], ["Ti", "2g", 0, 0, 0.3233], ["Fe", "2h", 0.5, 0.5, 0.1681], ["Cu", "1d", 0.5, 0.5, 0.5]], "relaxed_in": "r²SCAN", "starting_structure": "a calculated one from the Alexandria database"}, "ground_state": {"method": "r²SCAN", "program": "our DFT code", "energy_above_hull_meV_per_atom": 27, "magnetic_order": "ferrimagnetic"}, "notes_on_the_results": {"notes": ["Within 1.5 eV of the Fermi level the density of states, per eV and atom and averaged over about 0.1 eV, is highest (1.53) at the lower end of that range. Within 1.5 eV of the Fermi level it is lowest (0.53) at +0.30 eV."]}, "run_times": {"this_property": ["Our DFT code, r²SCAN single point with density of states (6 atoms, 576 k-points, 3,872-point k-mesh for the density of states, spin-polarised): 34 s on 16 vCPUs (AMD EPYC)."]}}